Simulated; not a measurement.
{"film": "amorphous In–Ga–Zn oxide (In:Ga:Zn = 1:4:1)", "defect": "one added H", "method": "Plane-wave PAW DFT in our DFT code, at the one k-point (¼, ¼, ¼) and at the film's own fixed lattice. r²SCAN found the structures, with the middle of a smooth cutoff at 330 eV in the searches and then at 540 eV. HSE06, DD-PBE0 and HISS are single points at those structures, at 510 eV. DD-PBE0 has 1/ε∞ = 0.294 of exact exchange, by the film's calculated ε∞, and HISS is a double range-separated hybrid. An even number of electrons was relaxed without spin, and then tested for a lower magnetic state in r²SCAN, but in the hybrids only at saddles with a narrow gap. \"HSE06, relaxed\" is no single point, but has each structure converged again in HSE06. At each charge DFT relaxed starting structures about the site, and for a full shell that stayed there a learned potential proposed more. The lowest form at the site was taken, which needn't be the lowest in the cell. Where hops were searched, it then settled, step by step, into any lower minimum that it reaches with its electrons kept, either over less than 0.2 eV or, if that minimum is no hop away, by a way no higher than its lowest hop. Values are for the settled form unless they say otherwise. H was searched throughout one sphere, of radius 3.5 Å about an O, so its forms lie at different places. At +1 it's a hydroxyl. At −1 it was searched as H⁻ on metal, and separately as a hydroxyl beside two electrons that metals trap within 4.2 Å of the H, and a level takes the lower of those in each method unless it says otherwise. That second search mostly began by drawing two metals together as the O between them made way. It had no learned potential, hops or settling, so how fast its form arises is unknown, and charge 0 wasn't started from it. A formation energy has the Fermi level at the conduction edge, counts O from ½O₂ and H from ½H₂ at rest, and has Kumagai and Oba's correction for a charge's images. A level (q/q′) is the Fermi level at which those charges tie. Levels are counted from the same method's conduction edge in the perfect cell, with its atoms at rest, so a negative one is in the gap and a positive one in the band. A hop moves an O or H by over 1.5 Å to another site, or changes what an H is bonded to. It keeps any trapped electrons at every minimum and saddle on its way, and in r²SCAN has a barrier back of at least 0.15 eV. Its barrier is r²SCAN's highest saddle over the start, with no zero-point energy or correction for images. Where it has several, those within 0.1 eV of that one were tested too, and some lower ones, as where its prefactor is large. Its rate adds the waiting time over any of them that lengthens the wait by a quarter or more in some method. An untested one may still be the slowest. A rate is along that one way, and counts no time in any minimum but the start. A hop's end may fall further. A single hop may be undone, so these aren't the activation energies of diffusion. Rates are from harmonic transition-state theory with quantum modes and no thermal expansion, times Skodje and Truhlar's tunnelling factor for a parabolic barrier. A prefactor is one saddle's rate divided by exp(−barrier/kT), so it includes the zero-point energy, which the barrier leaves out. Every method's rate has r²SCAN's prefactor, in which any other mode within 15 cm⁻¹ of zero counts as 15. A site that has no such form, as one that traps nothing, has no value. A hop is a site's lowest of its sort in r²SCAN, even where the defect would sooner ionise. A site has no value where none of that sort was converged, and may have none where its search suggests a lower one, so those that have one needn't be typical. Nor has it one in a method in which the hop is shallow, with a filled level at its start or a counted saddle over the conduction edge or within 0.3 eV of it. Two sites of a cell that give the same values, as where they lead to one form, count once. Each quantity is over the sites that have it in all the methods shown, and a method that lacks over a fifth of its sites isn't shown. Sites are grouped by the metals about the vacant site, the hydroxyl's O or the hydride, and for a level about the O that was taken out.", "film's_making": "The film is modelled by 8 cubic, periodic and stoichiometric cells of 174 atoms, with no surface and no hydrogen of their own. A learned potential cooled each from a melt, at 10 K/ps from 1,900 to 700 K, at no pressure. r²SCAN relaxed the cells to zero pressure, though a cube keeps a shear stress of about 1 GPa, and aged them: it put a vacancy (neutral, and +2) or a proton at each O, or a hydride beside each metal atom, relaxed, undid that and relaxed again, and kept any form that was over 0.04 eV lower with no O–O or metal–metal bond. A wider search can still find lower ones. A sputtered or ALD film isn't made so, and its structure may differ.", "known_errors": {"levels": "At 34 sites r²SCAN's search was repeated with twice the effort and another seed. Of their 60 forms, 49 kept their energy within 0.05 eV. Seven came out lower, by up to 0.4 eV (about 30% of r²SCAN's gap), and four higher, by up to 0.75. Forms in five compositions were relaxed again in cells eight times as large, in r²SCAN at the lower cutoff and with no new search. Some bare vacancies then gave their electrons to the band, and fell by 0.4 to 1.5 eV (30% of r²SCAN's gap or more), so the small cell can hold forms that a film wouldn't. They were all three neutral ones whose filled level lay within 0.3 eV of the conduction edge, three of 13 from there to 0.7, and seven of nine at +1 within 0.6, but none of 13 deeper forms. With electrons kept at the defect, 39 levels moved by 0.05 eV (root mean square; 4% of that gap), and 81 formation energies by 0.06, but 20 others, in which more than five atoms move over 0.5 Å, by 0.18 (15%). At the same structures, 16 r²SCAN levels differed in VASP by 0.04 eV, and 40 formation energies by 0.07 (root mean squares; 3 and 5% of the gap). From each method's conduction edge, 29 levels lay on average 0.57 eV higher in r²SCAN than in the RPA with G₀W₀'s edge, and 0.40 higher in HSE06 (19 and 14% of G₀W₀'s gap). DD-PBE0's and HISS's differed from the RPA's by 2 and 5% of it (root mean squares), though their gaps are 17% wider. Those tests were made before the hydroxyl was searched at −1. With about twice the starts its energy stayed within 0.05 eV at 17 of 24 sites, fell at six, by up to 0.3 eV (about 25% of r²SCAN's gap), and rose at one, by 0.4. A site then also starts from the whole cell's other minima, which lowered about one in eight, by a median of 0.3 eV and up to 1.2. Others may be missed by as much. In cells eight times as large, 20 forms with two electrons trapped beside one H were relaxed again too. Five of the nine whose filled level lay over r²SCAN's conduction edge or within 0.3 eV of it gave them to the band, but none of 11 deeper ones. With their electrons kept, their levels moved by 0.05 eV (root mean square; 3% of r²SCAN's gap). With the hydroxyl, 13 r²SCAN levels differed in VASP by 0.02 eV (2% of the gap), and 11 lay on average 0.57 eV over the RPA's, HSE06's 0.36 over, DD-PBE0's 0.04 under and HISS's 0.06 over (19, 12, 1 and 2% of G₀W₀'s gap). The correction for images puts its whole charge at the H, which by a model of two point charges lowers its level by about 0.02 eV.", "hops": "At 34 sites r²SCAN's search was repeated with twice the effort and another seed. Of their 50 lowest barriers, 37 stayed within 0.05 eV. The rest moved by a median of 24%, and three several-fold, mostly as the defect began in another form. At the full cutoff and with opposite finite differences, 12 hops' r²SCAN prefactors moved by 0.08 of a decade (root mean square; 20%), but the harmonic approximation itself wasn't tested. Converged again in cells eight times as large, in r²SCAN at the lower cutoff, 61 barriers moved by 0.10 eV (root mean square; 12% of their mean), and most where the defect rearranges the film widely. Nine more had saddles whose filled level lay over r²SCAN's conduction edge or within 0.3 eV of it, and at least four of those ionised. Even with their electrons kept at the defect, the nine fell by 25% on average (17% in HSE06 at those structures), and two by over 75%. At the same structures, 31 r²SCAN barriers differed in VASP by 0.05 eV (root mean square; 6%). Against the RPA at the same structures, 36 barriers of defects with H were on average 12% lower in r²SCAN, and 7 to 8% in HSE06 and DD-PBE0, while HISS's scattered by 12%. For 24 of bare vacancies, the root mean square difference was 5% in HSE06 and DD-PBE0, 10% in r²SCAN and 14% in HISS. "}, "lab_check": {"levels": "We found no measured thermodynamic level or formation energy of this defect in an amorphous film, so those and their trends with composition are unchecked. r²SCAN and HSE06 make H a shallow donor in crystalline ZnO, In₂O₃ and β-Ga₂O₃, as H or muonium is observed to be, while DD-PBE0 and HISS put its (+1/−1) level 0.3 eV under β-Ga₂O₃'s conduction edge. In dense amorphous InGaZnO₄ each method makes the lowest H⁺ stabler than the lowest H⁻ up to the conduction edge, in all eight cells, and in HSE06 no neutral atom was stable at any of 58 sites, as measured carriers and muons imply. A hydroxyl beside two trapped electrons, which was searched after that check, is stabler than the cell's lowest H⁺ at the edge in one of them in DD-PBE0 and HISS, and in none in r²SCAN or HSE06. With no bar set, H⁻'s filled level there (at the 50 or so sites where it stood out from the valence band) was on average 27% shallower in HSE06 than a measured state that grows with H but may be OH's, and 3 to 6% deeper in HISS and DD-PBE0. Five of hydrogen's harmonic wavenumbers in crystalline ZnO and In₂O₃ were 5.3% from measured ones in r²SCAN (root mean square, with the stretches' anharmonicity taken out), which just misses our bar of 5%. HSE06's gap of amorphous InGaZnO₄ is 21% under measured ones, and DD-PBE0's and HISS's are 8 to 9% over.", "hops": "We found no measurement of single hops in a film, or of H⁻'s, so only H⁺'s long-range diffusion was tested. For H⁺ in crystalline In₂O₃, HSE06's diffusivity at 450 °C was 6 times the measured one, within our bar of 30 times, but its activation energy was 44% (0.21 eV) too high, which misses our bar of 25%. In amorphous InGaZnO₄, HSE06's diffusivity (a geometric mean of eight cells) was off from four measured ones by a factor of 12 (from the logarithms' root mean square), within the bar of 30, being about 12 times too low at 100 °C and 19 times too high at 400. Its activation energy was 54% (0.44 eV) over the slope through those four, which misses the bar of 25%, and the other methods' were 46 to 68% over. The search was widened after the first comparison, in which HSE06 had a factor of 14 and 61%. The four are from one study, by way of a later paper's figure, of films rich in H whose ratio we took to be 1:1:1, and don't lie on one line: deuterium's slope up to 200 °C is 0.89 eV, and H's from 300 °C is 1.29. In crystalline ZnO, where we set no bar as measured slopes disagree, HSE06's diffusivity at 300 °C was about 85 times two measured ones, which traps may lower. Models of films' anneals and transistors' drift that were built on like calculations have missed their tests against measurements."}, "density_g/cm³": 5.53, "sites": "32 in 8 cells, each chosen at random, apart from its cell's others", "mean_gap_eV": {"r²SCAN": 1.81, "HSE06": 2.97, "DD-PBE0": 4.12, "HISS": 3.92, "HSE06, relaxed": 3.02}, "sites_that_trap_no_further_electrons_in_r²SCAN,_which_alone_searched_them": 0, "other_sites_by_their_stable_charge_at_the_conduction_edge,_before_any_hop": {"r²SCAN": {"+1": 31, "−1": 1}, "HSE06": {"+1": 30, "−1": 2}, "DD-PBE0": {"−1": 24, "+1": 8}, "HISS": {"+1": 18, "−1": 14}, "HSE06, relaxed": {"+1": 29, "−1": 2}}, "sites_whose_lowest_way_out_found_in_r²SCAN_is_to_ionise,_by_charge": {"−1": 4}, "the level (+1/−1) from the conduction edge, in eV": {"sites": 31, "mean": {"r²SCAN": 0.56, "HSE06": 0.34, "DD-PBE0": -0.12, "HISS": 0.02, "HSE06, relaxed": 0.31}, "standard_deviation": {"r²SCAN": 0.19, "HSE06": 0.21, "DD-PBE0": 0.22, "HISS": 0.24, "HSE06, relaxed": 0.21}, "least": {"r²SCAN": -0.05, "HSE06": -0.3, "DD-PBE0": -0.78, "HISS": -0.63, "HSE06, relaxed": -0.33}, "most": {"r²SCAN": 0.92, "HSE06": 0.7, "DD-PBE0": 0.24, "HISS": 0.43, "HSE06, relaxed": 0.67}, "note": "At 4 of those 31 sites it rests on a form that is shallow in r²SCAN, with a filled level over the conduction edge or within 0.3 eV of it, and half or more of such forms ionised in a larger cell."}, "the level (+1/−1) from the conduction edge once each charge has made the most downhill of its lowest few hops, if any, in eV": {"sites": 32, "mean": {"r²SCAN": 0.56, "HSE06": 0.35, "DD-PBE0": -0.12, "HISS": 0.03, "HSE06, relaxed": 0.32}, "standard_deviation": {"r²SCAN": 0.17, "HSE06": 0.19, "DD-PBE0": 0.2, "HISS": 0.22, "HSE06, relaxed": 0.19}, "least": {"r²SCAN": 0.21, "HSE06": -0.06, "DD-PBE0": -0.53, "HISS": -0.43, "HSE06, relaxed": -0.09}, "most": {"r²SCAN": 0.92, "HSE06": 0.7, "DD-PBE0": 0.24, "HISS": 0.43, "HSE06, relaxed": 0.67}, "note": "At 4 of those 32 sites it rests on a form that is shallow in r²SCAN, with a filled level over the conduction edge or within 0.3 eV of it, and half or more of such forms ionised in a larger cell."}, "the formation energy at charge +1, in eV": {"sites": 32, "mean": {"r²SCAN": -0.51, "HSE06": -0.31, "DD-PBE0": 0.16, "HISS": 0.03, "HSE06, relaxed": -0.28}, "standard_deviation": {"r²SCAN": 0.25, "HSE06": 0.27, "DD-PBE0": 0.28, "HISS": 0.31, "HSE06, relaxed": 0.27}, "least": {"r²SCAN": -1.08, "HSE06": -0.92, "DD-PBE0": -0.47, "HISS": -0.64, "HSE06, relaxed": -0.9}, "most": {"r²SCAN": -0.08, "HSE06": 0.12, "DD-PBE0": 0.57, "HISS": 0.48, "HSE06, relaxed": 0.15}, "HSE06's_mean_by_the_metals": {"Ga2": "-0.20 at 7 sites", "GaZn": "-0.43 at 6 sites", "InGa": "-0.50 at 6 sites", "InGa2": "-0.05 at 3 sites", "InGaZn": "-0.24 at 4 sites"}}, "the formation energy at charge −1, in eV": {"sites": 31, "mean": {"r²SCAN": 0.59, "HSE06": 0.36, "DD-PBE0": -0.1, "HISS": 0.07, "HSE06, relaxed": 0.33}, "standard_deviation": {"r²SCAN": 0.33, "HSE06": 0.36, "DD-PBE0": 0.37, "HISS": 0.4, "HSE06, relaxed": 0.36}, "least": {"r²SCAN": -0.18, "HSE06": -0.48, "DD-PBE0": -0.98, "HISS": -0.86, "HSE06, relaxed": -0.5}, "most": {"r²SCAN": 1.35, "HSE06": 1.15, "DD-PBE0": 0.71, "HISS": 0.91, "HSE06, relaxed": 1.12}, "note": "At 4 of those 31 sites it rests on a form that is shallow in r²SCAN, with a filled level over the conduction edge or within 0.3 eV of it, and half or more of such forms ionised in a larger cell."}, "the highest filled Kohn–Sham level with over 8% on H, where that is near or over the valence edge, at charge −1, from the conduction edge, in eV": {"sites": 27, "mean": {"r²SCAN": -1.49, "HSE06": -2.45, "DD-PBE0": -3.55, "HISS": -3.3, "HSE06, relaxed": -2.47}, "standard_deviation": {"r²SCAN": 0.23, "HSE06": 0.25, "DD-PBE0": 0.26, "HISS": 0.29, "HSE06, relaxed": 0.26}, "least": {"r²SCAN": -1.88, "HSE06": -2.89, "DD-PBE0": -3.99, "HISS": -3.75, "HSE06, relaxed": -2.93}, "most": {"r²SCAN": -1.02, "HSE06": -1.96, "DD-PBE0": -3.05, "HISS": -2.77, "HSE06, relaxed": -2.02}, "HSE06's_mean_by_the_metals": {"Ga": "-2.60 at 5 sites", "Ga2": "-2.42 at 5 sites", "GaZn": "-2.46 at 8 sites"}, "note": "It leaves out any site whose level is buried in the valence band in one of these methods, and so may be too shallow."}, "the trapped electrons' Kohn–Sham level, where it's the highest filled one, at charge −1, from the conduction edge, in eV": {"sites": 31, "mean": {"r²SCAN": -0.74, "HSE06": -1.39, "DD-PBE0": -2.39, "HISS": -1.95, "HSE06, relaxed": -1.46}, "standard_deviation": {"r²SCAN": 0.34, "HSE06": 0.4, "DD-PBE0": 0.43, "HISS": 0.48, "HSE06, relaxed": 0.37}, "least": {"r²SCAN": -1.51, "HSE06": -2.3, "DD-PBE0": -3.34, "HISS": -3.0, "HSE06, relaxed": -2.31}, "most": {"r²SCAN": -0.12, "HSE06": -0.65, "DD-PBE0": -1.59, "HISS": -1.07, "HSE06, relaxed": -0.81}, "note": "It leaves out any site whose level is buried in the valence band in one of these methods, and so may be too shallow. At 5 of those 31 sites it rests on a form that is shallow in r²SCAN, with a filled level over the conduction edge or within 0.3 eV of it, and half or more of such forms ionised in a larger cell."}, "the level (+1/−1) from the conduction edge with H⁻ alone at −1, in eV": {"sites": 32, "mean": {"r²SCAN": 0.76, "HSE06": 0.58, "DD-PBE0": 0.1, "HISS": 0.23, "HSE06, relaxed": 0.55}, "standard_deviation": {"r²SCAN": 0.24, "HSE06": 0.26, "DD-PBE0": 0.27, "HISS": 0.31, "HSE06, relaxed": 0.26}, "least": {"r²SCAN": 0.31, "HSE06": 0.1, "DD-PBE0": -0.4, "HISS": -0.37, "HSE06, relaxed": 0.06}, "most": {"r²SCAN": 1.21, "HSE06": 1.04, "DD-PBE0": 0.57, "HISS": 0.71, "HSE06, relaxed": 1.01}}, "the formation energy at charge −1 with H⁻ alone, in eV": {"sites": 32, "mean": {"r²SCAN": 1.01, "HSE06": 0.85, "DD-PBE0": 0.36, "HISS": 0.48, "HSE06, relaxed": 0.82}, "standard_deviation": {"r²SCAN": 0.39, "HSE06": 0.41, "DD-PBE0": 0.42, "HISS": 0.48, "HSE06, relaxed": 0.41}, "least": {"r²SCAN": 0.19, "HSE06": -0.03, "DD-PBE0": -0.56, "HISS": -0.57, "HSE06, relaxed": -0.08}, "most": {"r²SCAN": 1.69, "HSE06": 1.63, "DD-PBE0": 1.19, "HISS": 1.53, "HSE06, relaxed": 1.59}, "HSE06's_mean_by_the_metals": {"Ga": "0.56 at 6 sites", "Ga2": "1.09 at 8 sites", "GaZn": "0.79 at 8 sites"}}, "the energy at charge −1 of the hydroxyl beside trapped electrons, over H⁻'s, in eV": {"sites": 31, "mean": {"r²SCAN": -0.3, "HSE06": -0.39, "DD-PBE0": -0.36, "HISS": -0.26, "HSE06, relaxed": -0.39}, "standard_deviation": {"r²SCAN": 0.52, "HSE06": 0.53, "DD-PBE0": 0.55, "HISS": 0.59, "HSE06, relaxed": 0.53}, "least": {"r²SCAN": -1.21, "HSE06": -1.33, "DD-PBE0": -1.35, "HISS": -1.41, "HSE06, relaxed": -1.33}, "most": {"r²SCAN": 0.66, "HSE06": 0.45, "DD-PBE0": 0.43, "HISS": 0.62, "HSE06, relaxed": 0.45}, "note": "At 5 of those 31 sites it rests on a form that is shallow in r²SCAN, with a filled level over the conduction edge or within 0.3 eV of it, and half or more of such forms ionised in a larger cell."}, "the barrier of the lowest hop found at charge +1 (the proton moves to another O), in eV": {"sites": 30, "mean": {"r²SCAN": 0.64, "HSE06": 0.67, "DD-PBE0": 0.69, "HISS": 0.74, "HSE06, relaxed": 0.67}, "standard_deviation": {"r²SCAN": 0.26, "HSE06": 0.28, "DD-PBE0": 0.29, "HISS": 0.32, "HSE06, relaxed": 0.27}, "least": {"r²SCAN": 0.23, "HSE06": 0.24, "DD-PBE0": 0.22, "HISS": 0.19, "HSE06, relaxed": 0.25}, "most": {"r²SCAN": 1.21, "HSE06": 1.33, "DD-PBE0": 1.41, "HISS": 1.6, "HSE06, relaxed": 1.34}, "HSE06's_mean_by_the_metals": {"Ga2": "0.56 at 7 sites", "GaZn": "0.84 at 6 sites", "InGa": "0.74 at 5 sites", "InGa2": "0.69 at 3 sites", "InGaZn": "0.49 at 4 sites"}}, "log10 of the rate per second of the lowest hop found at charge +1 (the proton moves to another O), at 100 °C": {"sites": 30, "mean": {"r²SCAN": 5.3, "HSE06": 4.9, "DD-PBE0": 4.6, "HISS": 3.9, "HSE06, relaxed": 4.9}, "standard_deviation": {"r²SCAN": 3.5, "HSE06": 3.7, "DD-PBE0": 3.8, "HISS": 4.3, "HSE06, relaxed": 3.7}}, "log10 of the rate per second of the lowest hop found at charge +1 (the proton moves to another O), at 250 °C": {"sites": 30, "mean": {"r²SCAN": 7.4, "HSE06": 7.1, "DD-PBE0": 6.9, "HISS": 6.5, "HSE06, relaxed": 7.1}, "standard_deviation": {"r²SCAN": 2.5, "HSE06": 2.6, "DD-PBE0": 2.7, "HISS": 3.0, "HSE06, relaxed": 2.6}}, "log10 of the rate per second of the lowest hop found at charge +1 (the proton moves to another O), at 400 °C": {"sites": 30, "mean": {"r²SCAN": 8.6, "HSE06": 8.4, "DD-PBE0": 8.3, "HISS": 7.9, "HSE06, relaxed": 8.4}, "standard_deviation": {"r²SCAN": 1.9, "HSE06": 2.0, "DD-PBE0": 2.1, "HISS": 2.3, "HSE06, relaxed": 2.0}}, "the barrier of the lowest hop found at charge −1 (H moves among the metals), in eV": {"sites": 30, "mean": {"r²SCAN": 0.9, "HSE06": 0.91, "DD-PBE0": 0.93, "HISS": 1.0, "HSE06, relaxed": 0.91}, "standard_deviation": {"r²SCAN": 0.38, "HSE06": 0.4, "DD-PBE0": 0.41, "HISS": 0.46, "HSE06, relaxed": 0.4}, "least": {"r²SCAN": 0.23, "HSE06": 0.2, "DD-PBE0": 0.2, "HISS": 0.19, "HSE06, relaxed": 0.2}, "most": {"r²SCAN": 1.58, "HSE06": 1.64, "DD-PBE0": 1.7, "HISS": 1.84, "HSE06, relaxed": 1.64}, "HSE06's_mean_by_the_metals": {"Ga": "0.98 at 5 sites", "Ga2": "0.84 at 7 sites", "GaZn": "1.03 at 8 sites"}, "note": "In r²SCAN the defect would probably ionise first at 3 of them."}, "log10 of the rate per second of the lowest hop found at charge −1 (H moves among the metals), at 100 °C": {"sites": 30, "mean": {"r²SCAN": 0.9, "HSE06": 0.8, "DD-PBE0": 0.5, "HISS": -0.4, "HSE06, relaxed": 0.8}, "standard_deviation": {"r²SCAN": 5.1, "HSE06": 5.3, "DD-PBE0": 5.4, "HISS": 6.1, "HSE06, relaxed": 5.3}}, "log10 of the rate per second of the lowest hop found at charge −1 (H moves among the metals), at 250 °C": {"sites": 30, "mean": {"r²SCAN": 4.3, "HSE06": 4.2, "DD-PBE0": 4.0, "HISS": 3.4, "HSE06, relaxed": 4.2}, "standard_deviation": {"r²SCAN": 3.6, "HSE06": 3.8, "DD-PBE0": 3.9, "HISS": 4.4, "HSE06, relaxed": 3.8}}, "log10 of the rate per second of the lowest hop found at charge −1 (H moves among the metals), at 400 °C": {"sites": 30, "mean": {"r²SCAN": 6.2, "HSE06": 6.1, "DD-PBE0": 6.0, "HISS": 5.5, "HSE06, relaxed": 6.1}, "standard_deviation": {"r²SCAN": 2.9, "HSE06": 3.0, "DD-PBE0": 3.0, "HISS": 3.4, "HSE06, relaxed": 3.0}}, "the barrier of the lowest hop found at charge −1 (from H on metal to a hydroxyl), in eV": {"sites": 21, "mean": {"HSE06": 1.28, "DD-PBE0": 1.34, "HISS": 1.48, "HSE06, relaxed": 1.27}, "standard_deviation": {"HSE06": 0.39, "DD-PBE0": 0.41, "HISS": 0.45, "HSE06, relaxed": 0.39}, "least": {"HSE06": 0.53, "DD-PBE0": 0.55, "HISS": 0.59, "HSE06, relaxed": 0.54}, "most": {"HSE06": 2.05, "DD-PBE0": 2.17, "HISS": 2.49, "HSE06, relaxed": 2.02}, "HSE06's_mean_by_the_metals": {"Ga": "1.56 at 4 sites", "Ga2": "1.25 at 4 sites", "GaZn": "1.43 at 6 sites"}, "note": "In r²SCAN the defect would probably ionise first at 4 of them, and the hop is shallow at 10 of them, where a larger cell would probably lower its barrier."}, "log10 of the rate per second of the lowest hop found at charge −1 (from H on metal to a hydroxyl), at 100 °C": {"sites": 21, "mean": {"HSE06": -2.6, "DD-PBE0": -3.4, "HISS": -5.4, "HSE06, relaxed": -2.5}, "standard_deviation": {"HSE06": 5.2, "DD-PBE0": 5.4, "HISS": 5.9, "HSE06, relaxed": 5.2}}, "log10 of the rate per second of the lowest hop found at charge −1 (from H on metal to a hydroxyl), at 250 °C": {"sites": 21, "mean": {"HSE06": 2.0, "DD-PBE0": 1.4, "HISS": 0.0, "HSE06, relaxed": 2.0}, "standard_deviation": {"HSE06": 3.7, "DD-PBE0": 3.8, "HISS": 4.2, "HSE06, relaxed": 3.7}}, "log10 of the rate per second of the lowest hop found at charge −1 (from H on metal to a hydroxyl), at 400 °C": {"sites": 21, "mean": {"HSE06": 4.6, "DD-PBE0": 4.1, "HISS": 3.0, "HSE06, relaxed": 4.6}, "standard_deviation": {"HSE06": 2.9, "DD-PBE0": 3.0, "HISS": 3.3, "HSE06, relaxed": 2.8}}}